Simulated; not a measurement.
{"formula": "Sr2AlGe3", "space_group": "Fmmm", "property": "optical response and colour of a metal", "method": {"name": "r²SCAN", "program": "dft", "known_error": "In our tests on 21 metals, its reflectance near 633 nm missed the measured one by 4 percentage points in the median, but by 19 to 28 in copper, TiN and AuAl₂, and in an earlier test by 38 in VN."}, "notes": ["The spectrum is that of independent particles, without local fields or spin–orbit coupling. The free electrons' damping isn't calculated, but taken as 0.1 eV. The transitions between bands are smeared by 0.1 eV, and their lifetimes, which would smooth peaks and dips, are left out.", "A reflectance is a flat surface's at normal incidence, and the colour is that of its mirror reflection in daylight. They and ε are means over polarisations. The film is free-standing and has that mean ε, and the sunlight is AM1.5G. The sphere is far smaller than the wavelength, and a value for a range is a mean over photon energy. The dip is the lowest clear local minimum from 390 to 750 nm, and its place is only rough.", "The lowest plasmon is taken as the first energy at which ε₁ rises through zero with an ε₂ under 2, or under 5 if that zero is sharp. The strongest peak of energy loss can lie far higher. Over 8 eV ε₁ often grazes zero, so the plasmon can be many eV wide, and another zero could have counted. Its energy hasn't been tested against measurement."], "values": {"unscreened_plasma_energy_of_free_electrons_eV": 4.19, "least_unscreened_plasma_energy_over_polarisations_eV": 2.28, "polarisation_of_plasmon_and_onset": "along a", "lowest_plasmon_eV": 12.78, "interband_onset_eV": null, "reflectance_percent": {"450 nm": 46, "550 nm": 41, "633 nm": 42, "650 nm": 43}, "permittivity_at_633_nm": {"ε1": 0.73, "ε2": 11}, "dip_in_reflectance": {"wavelength_nm": 580, "reflectance_percent": 40}, "interband_ε2": {"0.5 eV": 39, "0.75 eV": 33, "1 eV": 26, "1.25 eV": 15, "1.5 eV": 12, "2 eV": 11, "3 eV": 10, "5 eV": 7.2}, "colour_CIELAB": {"L*": 71, "a*": 0, "b*": -4, "C*": 4}, "sunlight_absorbed_by_an_opaque_piece_percent": 48, "daylight_through_a_10_nm_film_percent": 36, "width_of_hyperbolic_range_eV": 0.0, "absorption_of_a_small_sphere_in_water_um2_per_um3": {"400 to 700 nm": 16, "700 to 1350 nm": 9.0}, "mean_interband_ε2_from_800_to_2500_nm": 24}, "structure": {"cell": {"a": 8.973, "b": 9.303, "c": 14.681}, "sites": [["Sr", "8f", 0.25, 0.25, 0.25], ["Sr", "8h", 0, 0.2382, 0], ["Al", "8i", 0, 0, 0.335], ["Ge", "8i", 0, 0, 0.1656], ["Ge", "16n", 0.2406, 0, 0.4145]], "relaxed_in": "r²SCAN", "starting_structure": "a calculated one from the Alexandria database"}, "ground_state": {"method": "r²SCAN", "program": "dft", "energy_above_hull_meV_per_atom": 92, "magnetic_order": "none"}, "notes_on_the_results": {"notes": ["The free electrons' plasma energy is 4.19 eV (5.7 along a, 2.3 along b and 3.9 along c). The plasmon is given for light polarised along a, where the crystal conducts best. With the transitions between bands, the lowest plasmon lies at 12.78 eV, where that polarisation's ε₁ rises through zero and ε₂, with the free electrons' part, is 0.23.", "Up to 8 eV, the mean ε₂ of the transitions between bands has a local peak of 15 at 2.5 eV. For light polarised along a, the ε₂ of the transitions between bands is already over 1 at 0.3 eV, the lowest energy that is looked at, so no onset is given. A clear window, in which it stays under 1 just above the plasmon, is looked for only where the plasmon lies under 5 eV.", "At 633 nm, by axis, ε is −5.9 + 13i along a, 2.9 + 5.0i along b and 5.2 + 15i along c. Depending on the polarisation, it reflects 58% along a, 24% along b and 45% along c, a contrast of 34 points.", "The absorption of a small sphere of it in water has no strong, clear peak between 0.5 and 5 eV, but rises to 68 μm² per μm³ by 5 eV. The sphere's plasmon needs ε₁ near −3.5 and a small ε₂.", "From 1.42 eV to 5.30 eV, ε₁ is negative for one polarisation and positive for another, and that is the widest of several such stretches. But to count as hyperbolic it has to be larger in size than ε₂ in both, and no such range is 0.05 eV wide. Within that stretch it comes nearest at 4.08 eV, where ε is −4.5 + 7.4i along a, 4.6 + 6.8i along b and −2.9 + 11i along c.", "The remaining notes are on the crystal's structure and ground state.", "Another structure of this formula, one from Alexandria in space group Pnma, lies 85 meV per atom below the crystal."]}, "run_times": {"this_property": ["r²SCAN single point with independent-particle optics (12 atoms, 180 k-points, 173 bands, k·p interpolation between the k-points): 99 s on 4 vCPUs (AMD EPYC)."]}}